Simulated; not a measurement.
{"formula": "MgZn4Ge", "space_group": "F-43m", "property": "optical response and colour of a metal", "method": {"name": "r²SCAN", "program": "dft", "known_error": "In our tests on 21 metals, its reflectance near 633 nm missed the measured one by 4 percentage points in the median, but by 19 to 28 in copper, TiN and AuAl₂, and in an earlier test by 38 in VN."}, "notes": ["The spectrum is that of independent particles, without local fields or spin–orbit coupling. The free electrons' damping isn't calculated, but taken as 0.1 eV. The transitions between bands are smeared by 0.1 eV, and their lifetimes, which would smooth peaks and dips, are left out.", "A reflectance is a flat surface's at normal incidence, and the colour is that of its mirror reflection in daylight. They and ε are means over polarisations. The film is free-standing and has that mean ε, and the sunlight is AM1.5G. The sphere is far smaller than the wavelength, and a value for a range is a mean over photon energy.", "The lowest plasmon is taken as the first energy at which ε₁ rises through zero with an ε₂ under 2, or under 5 if that zero is sharp. The strongest peak of energy loss can lie far higher. Over 8 eV ε₁ often grazes zero, so the plasmon can be many eV wide, and another zero could have counted. Its energy hasn't been tested against measurement."], "structure": {"cell": {"a": 7.313}, "sites": [["Mg", "4a", 0, 0, 0], ["Zn", "16e", 0.6254, 0.6254, 0.6254], ["Ge", "4c", 0.25, 0.25, 0.25]], "relaxed_in": "r²SCAN", "starting_structure": "a calculated one from the Alexandria database"}, "values": {"unscreened_plasma_energy_of_free_electrons_eV": 7.86, "lowest_plasmon_eV": 13.42, "interband_onset_eV": null, "reflectance_percent": {"450 nm": 82, "550 nm": 83, "633 nm": 83, "650 nm": 83}, "permittivity_at_633_nm": {"ε1": -37, "ε2": 30}, "interband_ε2": {"0.5 eV": 116, "0.75 eV": 91, "1 eV": 82, "1.25 eV": 72, "1.5 eV": 55, "2 eV": 28, "3 eV": 11, "5 eV": 2.0}, "plasmonic_quality_−ε1/ε2_at_633_nm": 1.2, "colour_CIELAB": {"L*": 93, "a*": -1, "b*": 1, "C*": 1}, "sunlight_absorbed_by_an_opaque_piece_percent": 17, "daylight_through_a_10_nm_film_percent": 10, "absorption_of_a_small_sphere_in_water_um2_per_um3": {"400 to 700 nm": 5.4, "700 to 1350 nm": 1.5}, "mean_interband_ε2_from_800_to_2500_nm": 82}, "ground_state": {"method": "r²SCAN", "program": "dft", "energy_above_hull_meV_per_atom": 161, "magnetic_order": "none"}, "notes_on_the_results": {"notes": ["With the transitions between bands, the lowest plasmon lies at 13.42 eV, where the mean ε₁ rises through zero and ε₂, with the free electrons' part, is 0.52.", "The mean ε₂ of the transitions between bands is already over 1 at 0.3 eV, the lowest energy that is looked at, so no onset is given. A clear window, in which it stays under 1 just above the plasmon, is looked for only where the plasmon lies under 5 eV.", "The absorption of a small sphere of it in water has no strong, clear peak between 0.5 and 5 eV, but rises to 57 μm² per μm³ by 5 eV. The sphere's plasmon needs ε₁ near −3.5 and a small ε₂."]}, "run_times": {"this_property": ["r²SCAN single point with independent-particle optics (6 atoms, 9×9×9 k-mesh, 68 bands, k·p interpolation between the k-points): 55 s on 4 vCPUs (Intel Xeon)."]}}